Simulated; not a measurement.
{"material": "Fm-3m ZrO₂(110), distorted by relaxation, on Im-3m Fe(110)", "what": "A dielectric film's permittivity, and the inverse capacitance of its ideal interface, calculated in r²SCAN+rVV10", "check_against_measurements": "The interface capacitance from this method failed its check against measurements, so it is only an ideal, abrupt interface's and shouldn't be taken for a real device's. On six measured capacitors it did worse than guessing, being about 60 m²/F too low for two of amorphous Al₂O₃, for which sapphire stood in, and from 7 too low to 9 too high for the others. The permittivities were far better than guessing, but also missed the bars that were set beforehand: the static one through a few crystals with soft modes, and the electronic one narrowly.", "cell": {"method": "Both lattices are from r²SCAN+rVV10 in VASP, and the electrode is strained to fit the film. This is the pair's smallest fit, whose faces needn't be those that would grow. The learned potential PET-MAD, with D3's dispersion, relaxed 32 placings and chose the endings and how the two lie. The potential has no spin, so it held the electrode rigid, with stand-ins for any Fe or Co. r²SCAN+rVV10 in our DFT code then relaxed the stack to 0.01 eV/Å, within any symmetry that it nearly had, and with the electrode's last 3 Å held where that potential left it. In DFT the electrode started as a ferromagnet. It wasn't searched for unstable modes, and nothing tests whether the two would react.", "film": {"bulk_lattice_lengths_A": [5.081, 5.081, 5.081], "atoms": 72, "thickness_between_outer_atoms_A": 21.8, "plane_at_the_interface_before_relaxing": "2 Zr and 4 O"}, "electrode": {"bulk_lattice_lengths_A": [2.855, 2.855, 2.855], "atoms": 30, "thickness_between_outer_atoms_A": 8.0, "plane_at_the_interface_before_relaxing": "6 Fe", "strain_in_the_plane": "+2.8% and +2.8%"}, "shortest_distance_across": "2.02 Å, from the electrode's Fe to the film's O"}, "warnings": ["Some of these results are doubtful; see the notes after them."], "definitions": "The permittivity is along the film's normal. For a film of thickness t, 1/C per area is t/(ε ε₀) plus this one interface's inverse capacitance, and a capacitor's other interface adds its own. t counts from where the film would begin if all its atoms had the density of its middle, and each Å by which that plane is moved into the film adds 11.29/ε m²/F. A negative value only means that the film acts thinner than t. The added oxide thickness is the same quantity in Å of SiO₂. The electrode's imperfect screening is included. A small part of that, the Fermi level's rise within its bands, was worked out from its levels outside the program. Here t counts from 1.26 Å above the electrode's highest atom. Our DFT code's own output counts t from the input's dielectric_boundary, midway between the two sides, and lacks that small part, so it prints another value.", "with_relaxed_ions": {"method": "r²SCAN+rVV10, on 5×4 k-points with 0.15 eV of Gaussian smearing. A charged sheet over the film draws in 3×10¹² electrons per cm², and the values come from a straight line through the potential's change in the film. The ions relax in its field, at 0 K, with the film free along its normal and in shear but clamped in its plane. Constant forces cancel those that the first relaxation left.", "program": "Our DFT code (PAW, 500 eV)", "known_error": "The permittivity was a median of 4% from measurements at room temperature, on 39 crystals, but four of the five measured above 30 came out 18 to 110% too high. The inverse capacitance failed its check, and in trials on about 40 stacks a thicker film, a tighter relaxation or an electrode's finer k-mesh moved it by up to 0.8 m²/F, but for one that then fell into another structure.", "warnings": ["Some of these results are doubtful; see the notes after them."], "why_null": "The film is too thin or uneven for one permittivity, which varies by 4% in its middle.", "moment_of_the_cell_bohr_magnetons": 82.3, "errors_from_the_lines_bend_and_any_leak_alone": {"permittivity": 1.0, "inverse_capacitance_m2_per_F": 0.1}, "static_permittivity": null, "inverse_interface_capacitance_m2_per_F": 0.9, "added_oxide_thickness_A": 0.3, "notes_on_the_results": {"warnings": ["The gate stack's results may be inaccurate because the permittivity varies by 3.5% near the middle of the film. Use a thicker film of one material.", "So high a permittivity rests on a soft mode, and is very sensitive to the lattice and the temperature."]}}, "with_frozen_ions": {"method": "r²SCAN+rVV10, on 5×4 k-points with 0.15 eV of Gaussian smearing. A charged sheet over the film draws in 3×10¹² electrons per cm², and the values come from a straight line through the potential's change in the film. The ions are frozen.", "program": "Our DFT code (PAW, 500 eV)", "known_error": "The permittivity was 5% too high on average, against 36 measured crystals. This inverse capacitance wasn't compared with measurements. A k-mesh twice as fine moved it by up to 0.3 m²/F on ten electrodes. VASP repeated it within 0.5 on five of the six stacks that had a value in both codes.", "moment_of_the_cell_bohr_magnetons": 82.3, "errors_from_the_lines_bend_and_any_leak_alone": {"permittivity": 0.005, "inverse_capacitance_m2_per_F": 0.03}, "electronic_permittivity": 5.02, "inverse_interface_capacitance_m2_per_F": -0.9, "added_oxide_thickness_A": -0.3}, "bulk_crystal": {"method": "The dielectric response of the film's bulk crystal in r²SCAN+rVV10, along the film's normal, at 0 K and in a fixed cell", "program": "our DFT code", "known_error": "Against measurements, the electronic value was 5% too high on average (41 crystals). The static one was a median of 5% off (43), but up to 60% too high where a mode is soft, and over three times too high in rutile.", "pressure_at_this_lattice_GPa": -0.4, "static_permittivity": 37.8, "electronic_permittivity": 5.33}, "structure": {"about": "As relaxed above. The first 72 atoms are the film's.", "cell_in_the_plane_A": [[0.0, 5.081], [-7.185, 0.0]], "symbols": "Zr O O Zr O O Zr O O Zr O O Zr O O Zr O O Zr O O Zr O O Zr O O Zr O O Zr O O Zr O O Zr O O Zr O O Zr O O Zr O O Zr O O Zr O O Zr O O Zr O O Zr O O Zr O O Zr O O Zr O O Fe Fe Fe Fe Fe Fe Fe Fe Fe Fe Fe Fe Fe Fe Fe Fe Fe Fe Fe Fe Fe Fe Fe Fe Fe Fe Fe Fe Fe Fe", "positions_A": "-1.46 2.36 36.23; -3.43 3.52 36.35; -3.03 1.09 36.63; -3.29 4.98 34.96; -1.72 1.28 34.39; -1.31 3.79 34.76; -1.62 2.68 32.72; -3.24 4.06 33.01; -3.45 1.61 32.38; -3.39 0.16 30.95; -1.38 1.40 31.04; -1.81 3.90 30.78; -1.65 2.65 29.09; -3.59 3.89 28.87; -3.27 1.36 29.26; -3.47 0.07 27.25; -1.86 1.37 27.07; -1.48 3.90 27.42; -1.71 2.62 25.42; -3.33 3.92 25.59; -3.70 1.37 25.23; -3.56 0.13 23.58; -1.58 1.37 23.78; -1.93 3.92 23.37; -1.81 2.65 21.76; -3.79 3.87 21.51; -3.39 1.35 21.93; -3.67 5.12 19.86; -1.97 1.24 19.74; -1.65 3.81 20.05; -1.91 2.58 18.20; -3.41 4.06 18.02; -3.94 1.53 18.07; -3.75 0.37 16.28; -1.82 1.44 16.55; -2.30 4.35 15.20; -5.25 2.46 36.25; -6.85 3.30 36.99; 0.19 1.03 36.17; -6.92 5.20 34.42; -4.91 1.18 34.60; -5.41 3.71 34.60; -5.12 2.69 32.71; -7.11 4.01 32.55; -6.83 1.51 32.92; 0.20 0.11 30.86; -5.39 1.41 30.75; -5.00 3.94 31.06; -5.22 2.62 29.06; 0.32 3.90 29.27; -0.01 1.37 28.87; 0.12 0.12 27.23; -5.08 1.37 27.42; -5.46 3.90 27.07; -5.31 2.67 25.40; -0.10 3.92 25.21; 0.26 1.38 25.59; 0.04 0.08 23.55; -5.53 1.38 23.40; -5.17 3.91 23.75; -5.39 2.58 21.73; 0.20 3.92 21.88; -0.22 1.35 21.60; -7.20 0.12 19.93; -5.32 1.15 20.29; -5.61 3.81 19.60; -5.53 2.82 17.78; -0.38 3.91 17.70; -7.01 1.40 18.27; -7.28 0.28 16.27; -5.63 1.53 16.02; -5.39 4.11 16.22; -5.53 3.82 6.00; -6.72 2.98 7.96; -5.54 3.82 9.94; -6.73 3.01 11.92; -5.63 3.92 14.03; -0.74 4.67 6.00; -1.93 3.82 7.96; -0.73 4.69 9.93; -1.96 3.84 11.85; -0.81 4.70 13.79; -3.13 0.44 6.00; -4.33 4.67 7.96; -3.15 0.43 9.92; -4.38 4.68 11.91; -3.18 0.54 13.71; -5.53 1.28 6.00; -6.72 0.44 7.96; -5.53 1.29 9.94; -6.72 0.47 11.92; -5.52 1.36 13.97; -0.74 2.13 6.00; -1.93 1.28 7.96; -0.73 2.16 9.92; -1.94 1.32 11.84; -0.77 2.12 13.79; -3.13 2.98 6.00; -4.33 2.13 7.96; -3.15 2.97 9.92; -4.34 2.16 11.93; -3.13 3.03 13.91"}, "notes_on_the_results": {"warnings": ["In the film's middle, bonds have changed by 0.13 Å rms and the spacing by +2.1%. So it is no longer quite the named crystal."]}, "run_times": ["structure search with the learned potential PET-MAD and D3 (102 atoms): 257 s on 16 vCPUs (AMD EPYC).", "r²SCAN+rVV10 relaxation of the stack in our DFT code (102 atoms): 927 s on 32 vCPUs (AMD EPYC).", "r²SCAN+rVV10 gating of the stack with frozen ions in our DFT code (102 atoms): 881 s on 32 vCPUs (AMD EPYC).", "r²SCAN+rVV10 gating of the stack with relaxed ions in our DFT code (102 atoms): 3,591 s on 60 vCPUs (Intel Xeon).", "r²SCAN+rVV10 dielectric response of the bulk crystal in our DFT code (3 atoms): 14 s on 16 vCPUs (AMD EPYC)."]}